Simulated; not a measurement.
{"formula": "CaLaTe2", "space_group": "P6_3/mmc", "property": "band gap", "method": {"name": "HSE06, without phonons or spin–orbit coupling", "program": "dft", "known_error": "In our tests HSE06 left no gap in two magnets that are measured to have one of about 1 eV or more."}, "notes": ["The calculation keeps the crystal's symmetry, so it could miss a gap that needs orbitals or charges to order, or atoms to pair.", "The remaining notes are on the crystal's structure and ground state.", "r²SCAN+rVV10 can give a metal moments that are too large, or that the real one lacks, and can choose the wrong order."], "caution": "The crystal's structure or ground state is in some doubt; see the notes after the results.", "values": {"band_gap_eV": 0.0, "sizes_of_the_largest_moments_within_atomic_spheres_μB": {"La": 0.3}}, "structure": {"cell": {"a": 4.413, "c": 15.61}, "sites": [["Ca", "2a", 0, 0, 0], ["La", "2c", "1/3", "2/3", 0.25], ["Te", "4f", "1/3", "2/3", 0.6177]], "relaxed_in": "r²SCAN+rVV10", "starting_structure": "a calculated one from the Alexandria database"}, "ground_state": {"method": "r²SCAN+rVV10", "program": "dft", "energy_above_hull_meV_per_atom": 44, "band_gap_eV": 0.0, "band_gap_with_spin_orbit_eV": 0.0, "magnetic_order": "antiferromagnetic"}, "notes_on_the_results": {"notes": ["The valence and conduction bands overlap, by at least 0.10 eV.", "The remaining notes are on the crystal's structure and ground state.", "The ground state's bands, in r²SCAN+rVV10, touch or overlap only slightly, and that functional can close a real gap."]}, "run_times": {"this_property": ["HSE06 single point with band energies (8 atoms, 72 k-points, bands at 1 k-point, spin-polarised): 88 s on 16 vCPUs (Intel Xeon)."]}}